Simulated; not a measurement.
{"formula": "Sc6NbIn5", "space_group": "Cmmm", "property": "orbital make-up of the electronic states", "method": {"name": "r²SCAN, with Löwdin's projections of the states", "program": "our DFT code", "known_error": "In our tests on 61 crystals, our DFT code and VASP agreed within 0.05 eV on a centre and 1 point on a share nine times in ten, but another choice of orbitals often changes a share by 10 to 60% of itself, and typically moves a centre by 0.1 eV, or by 0.3 for an early metal's d and 0.7 for a metal's p."}, "notes": ["Our DFT code projects the states on free atoms' orbitals, made orthogonal by Löwdin's method, and our own script averages over energy, so counts and shares are approximate.", "A shell's centre is the mean energy of the middle 80% of its filled states, over all its element's atoms, and its marks are the means around their 10% and 90% points. Its count includes its share of the bonds, so a formally empty shell has one too.", "Energies are from the Fermi level, and states are counted down to −17 eV. A shell may have gaps between its marks, so its centre is a mean and needn't be a level. Weight in a distant band can pull a mark far out, and the centre too.", "Densities of states are of both spins, and are converged to about 5%, except beside narrow peaks and in dips. Those at the Fermi level are averaged over about 0.1 eV, so beside a steep edge they take in its tail.", "The rest of the states lies in shells that aren't named, such as most elements' outer s, or in no orbital, as between the atoms. Most metals' empty p shells aren't projected on, so their neighbours' counts and shares take in part of that weight.", "The d shell of Sc is wide enough to take in part of the neighbours' states, so its weight in the filled states and at the Fermi level can be too high.", "These states are calculated without spin–orbit coupling, which would split In 5p."], "values": {"filled_shells": {"Sc 3d": {"electrons_per_atom": 1.8, "centre_eV": -1.36, "lower_mark_eV": -4.5, "upper_mark_eV": -0.2}, "Nb 4d": {"electrons_per_atom": 4.6, "centre_eV": -0.79, "lower_mark_eV": -2.6, "upper_mark_eV": -0.2}, "In 5s": {"electrons_per_atom": 1.2, "centre_eV": -5.86, "lower_mark_eV": -7.6, "upper_mark_eV": -3.0}, "In 5p": {"electrons_per_atom": 2.5, "centre_eV": -2.25, "lower_mark_eV": -5.4, "upper_mark_eV": -0.6}}, "states_at_the_fermi_level_per_eV_per_atom": 0.73, "mean_states_per_eV_per_atom_in_ranges_from_the_fermi_level": {"−1.5 to 0 eV": 0.83, "−0.3 to 0 eV": 0.89, "0 to 0.3 eV": 0.52, "0 to 1.5 eV": 0.81}, "shares_at_the_fermi_level_percent": {"Sc 3d": 63, "In 5p": 17, "Nb 4d": 15, "In 5s": 1, "the rest": 4}, "states_at_the_fermi_level_per_eV_per_atom_of_its_element": {"Sc 3d": 0.93, "Nb 4d": 1.28, "In 5s": 0.018, "In 5p": 0.29}}, "structure": {"cell": {"a": 5.002, "b": 15.022, "c": 7.014}, "sites": [["Sc", "4k", 0, 0, 0.247], ["Sc", "8n", 0, 0.3359, 0.2387], ["Nb", "2b", 0.5, 0, 0], ["In", "2c", 0.5, 0, 0.5], ["In", "4i", 0, 0.1559, 0], ["In", "4j", 0, 0.1701, 0.5]], "relaxed_in": "r²SCAN", "starting_structure": "a calculated one from the Alexandria database"}, "ground_state": {"method": "r²SCAN", "program": "our DFT code", "energy_above_hull_meV_per_atom": 29, "magnetic_order": "none"}, "notes_on_the_results": {"notes": ["Within 1.5 eV of the Fermi level the density of states, per eV and atom and averaged over about 0.1 eV, is highest (1.43) at +1.10 eV. Within 1.5 eV of the Fermi level it is lowest (0.28) at +0.70 eV."]}, "run_times": {"this_property": ["Our DFT code, r²SCAN single point with density of states (12 atoms, 320 k-points, 1,960-point k-mesh for the density of states): 62 s on 16 vCPUs (AMD EPYC)."]}}